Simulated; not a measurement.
{"formula": "V8WMo4", "space_group": "Cm", "property": "relaxed structure and formation energy", "method": {"name": "r²SCAN", "program": "dft", "known_error": "On alloys and other crystals with few anions or none in our tests, it missed measured formation enthalpies by 0.05 eV per atom and volumes by 1.5% on average. Its competing phases and elements may have used any of our builds. Put on one zero, their energies agreed within 0.13 meV per atom in nine of ten, but about one magnetic run in fifty ended in another state."}, "notes": ["A learned potential took the relaxation's first steps, and DFT finished it. No distortion of lower symmetry was looked for, except any that an order of spins or orbitals brings, so the crystal may be unstable against one.", "The values with spin–orbit coupling rest on a further run, with no atom moved. All the others leave it out.", "The hull is built from a list of measured and predicted phases of these elements, in the same method. Most of those were relaxed by a learned potential and then loosely by DFT, which in a few left the potential's cell as it was.", "In our tests the cohesive energies of 22 transition metals missed by 0.4 eV per atom on average, and a compound carries its elements' errors in proportion.", "The states at the Fermi level are averaged over about 0.1 eV.", "A label such as V1 counts that element's sites, in the structure's order.", "The formation energy is relative to bcc V, bcc W and bcc Mo.", "Our list of phases has no other structure of this formula, so none was compared."], "structure": {"cell": {"a": 32.282, "b": 4.36, "c": 2.637, "beta": 94.17}, "sites": [["V", "2a", 0, 0, 0], ["V", "2a", 0.0736, 0, 0.4167], ["V", "2a", 0.2302, 0, 0.1282], ["V", "2a", 0.3819, 0, 0.9041], ["V", "2a", 0.5358, 0, 0.6695], ["V", "2a", 0.6932, 0, 0.6155], ["V", "2a", 0.7687, 0, 0.8236], ["V", "2a", 0.8438, 0, 0.222], ["W", "2a", 0.9207, 0, 0.6011], ["Mo", "2a", 0.154, 0, 0.2963], ["Mo", "2a", 0.3063, 0, 0.5266], ["Mo", "2a", 0.4609, 0, 0.3043], ["Mo", "2a", 0.6129, 0, 0.9712]], "relaxed_in": "r²SCAN", "before_relaxation": {"source": "a calculated one from the Alexandria database", "space_group": "Cm", "cell": {"a": 32.494, "b": 4.369, "c": 2.662, "beta": 94.06}, "sites": [["V", "2a", 0, 0, 0], ["V", "2a", 0.0737, 0, 0.4199], ["V", "2a", 0.2303, 0, 0.1267], ["V", "2a", 0.3818, 0, 0.9058], ["V", "2a", 0.5358, 0, 0.6713], ["V", "2a", 0.6932, 0, 0.6146], ["V", "2a", 0.7688, 0, 0.8292], ["V", "2a", 0.8439, 0, 0.2236], ["W", "2a", 0.9206, 0, 0.6015], ["Mo", "2a", 0.1541, 0, 0.2953], ["Mo", "2a", 0.3062, 0, 0.5286], ["Mo", "2a", 0.4609, 0, 0.304], ["Mo", "2a", 0.6131, 0, 0.9664]]}}, "values": {"formation_energy_eV_per_atom": -0.032, "energy_above_hull_meV_per_atom": 76, "cohesive_energy_eV_per_atom": 5.25, "band_gap_eV": 0.0, "states_at_fermi_level_per_eV_per_atom": 0.92, "unenhanced_sommerfeld_coefficient_mJ_per_K2_per_mol_of_atoms": 2.17, "density_g_per_cm3": 8.75, "volume_Å3_per_atom": 14.24, "magnetic_order": "none", "formation_energy_with_spin_orbit_eV_per_atom": -0.029, "band_gap_with_spin_orbit_eV": 0.0, "states_at_fermi_level_with_spin_orbit_per_eV_per_atom": 0.93, "dimensions_of_bonding": 3, "is_polar": true, "nearest_neighbours_Å": {"V–V": 2.46, "V–Mo": 2.53, "V–W": 2.61}, "neighbours": {"V1": "8 V at 2.54 to 2.98 Å, 4 Mo (2 at 2.67 and 2 at 3.06 Å) and 2 W at 2.70 and 3.11 Å", "V2": "8 V at 2.54 to 3.13 Å and 6 Mo (5 at 2.64 to 2.87 and 1 at 3.35 Å)", "V3": "4 Mo (2 at 2.53 to 2.60 and 2 at 3.02 to 3.17 Å) and 10 V at 2.64 to 3.05 Å", "V4": "4 Mo (2 at 2.57 to 2.69 and 2 at 3.04 to 3.10 Å), 6 V (2 at 2.64, 2 at 2.67 and 2 at 3.03 Å) and 4 W (2 at 2.67 and 2 at 3.06 Å)", "V5 and V7": "4 Mo (2 at 2.54 to 2.64 and 2 at 3.04 to 3.20 Å) and 10 V (6 at 2.46 to 2.66 and 4 at 2.98 to 3.32 Å)", "V6": "8 V (7 at 2.46 to 2.84 and 1 at 3.32 Å) and 6 Mo at 2.63 to 3.15 Å", "V8": "8 V (5 at 2.57 to 2.67 and 3 at 2.99 to 3.03 Å), 2 W at 2.61 and 3.07 Å and 4 Mo (2 at 2.65 and 2 at 3.04 Å)", "W": "8 V (4 at 2.61 to 2.70 and 4 at 3.06 to 3.11 Å), 2 W at 2.64 Å and 4 Mo (2 at 2.68 and 2 at 3.09 Å)", "Mo1": "8 V (4 at 2.53 to 2.64 and 4 at 3.15 to 3.35 Å) and 6 Mo (2 at 2.64, 2 at 2.66 and 2 at 3.17 Å)", "Mo2": "12 V (6 at 2.57 to 2.65 and 6 at 3.02 to 3.05 Å) and 2 Mo at 2.64 Å", "Mo3": "8 V (4 at 2.54 to 2.69 and 4 at 3.04 to 3.10 Å), 2 Mo at 2.64 Å and 4 W (2 at 2.68 and 2 at 3.09 Å)", "Mo4": "8 V at 2.56 to 3.20 Å and 6 Mo (2 at 2.64, 2 at 2.66 and 2 at 3.17 Å)"}, "lowest_mixture_of_other_formulas": [{"formula": "V3Mo2", "space_group": "R-3m", "share_of_atoms": 0.751, "formation_energy_eV_per_atom": -0.121, "structure_is_by_analogy": true}, {"formula": "V4W5", "space_group": "C2/m", "share_of_atoms": 0.139, "formation_energy_eV_per_atom": -0.09, "structure_is_from": "OQMD"}, {"formula": "V14Mo", "space_group": "P-1", "share_of_atoms": 0.111, "formation_energy_eV_per_atom": -0.04, "structure_is_from": "our own calculations"}], "energy_above_that_mixture_meV_per_atom": 76}, "notes_on_the_results": {"notes": ["No lower state came from starting with parallel or opposed spins."]}, "run_times": {"relaxation_and_ground_state": ["The learned potential PET-OMat, first guess at the structure, which DFT may not use (13 atoms): 12 s on 4 vCPUs (AMD EPYC).", "r²SCAN single point, 4 runs (13 atoms): from 19 s (200 k-points, light settings) to 2.6 min (63 k-points, spin-polarised) on 4 vCPUs, summing to 3.9 min.", "r²SCAN single point, 22 runs: from 15 s (13 atoms, 196 k-points, spin-polarised, light settings) to 61 s (26 atoms, 100 k-points, spin-polarised, light settings) on 16 vCPUs (AMD EPYC), summing to 9.6 min.", "r²SCAN relaxation (13 atoms, 220 k-points, 7 steps): 36 s on 16 vCPUs (Intel Xeon).", "r²SCAN single point with band energies (13 atoms, 240 k-points, bands at 319 k-points): 36 s on 16 vCPUs (AMD EPYC).", "r²SCAN single point with density of states (13 atoms, 98 k-points, 784-point k-mesh for the density of states): 17 s on 16 vCPUs (AMD EPYC).", "r²SCAN+SOC single point with density of states (13 atoms, 98 k-points, 784-point k-mesh for the density of states): 66 s on 16 vCPUs (AMD EPYC).", "Together these used 3.5 vCPU-hours."]}}